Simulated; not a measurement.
{"material": "Ruddlesden–Popper Sr₄Ti₃O₁₀, as a (001) film at −1% biaxial strain", "wanted": "its permittivity, soft modes and gap, as a capacitor's dielectric", "series": ["Ruddlesden–Popper Sr₄Ti₃O₁₀, as a (001) film under biaxial strain: the strain changes", "Ruddlesden–Popper Srₙ₊₁TiₙO₃ₙ₊₁, as a (001) film at −1% biaxial strain: n changes"], "method": "Plane-wave PAW DFT in VASP 6.6.1 (a patched build, r10), at 0 K and without spin, in a neutral periodic cell, Sr₈Ti₆O₂₀. It has a cutoff of 600 eV, mostly the GW potentials, a correction for Pulay stress, and 16 k-points, moved a quarter of a step off Γ. The learned potential PET-MAD searched for distortions from 33 shaken starts, and PBEsol relaxed its lowest 2 minima and went on from the lowest. Each functional relaxed the atoms and the lattice itself, and went on downhill wherever a vibration at Γ was unstable, alone or with a strain, whose stiffness was taken from the learned potential. So only distortions with this cell's period were tried. The film is a bulk cell with no surfaces, which can stretch and shear out of its plane. Its strain is counted from the stress-free cell's lattice in the same functional, made tetragonal at its own volume, and is positive in tension. Force constants are by central differences: along all 99 directions in PBEsol, and along the soft and polar ones (21 in r²SCAN+rVV10 and 19 in the LDA) in the others, with PBEsol's between the rest. Optical permittivities and Born charges are by perturbation theory, which VASP doesn't have for meta-GGAs. So each permittivity that is labelled r²SCAN+rVV10 has that functional's structure and forces, but PBEsol's optical part and Born charges on that structure. For fields of 1 MV/cm, the atoms are relaxed at fixed strain under the field's forces on their zero-field Born charges, with the symmetry that the field leaves. Gaps are on a finer mesh through Γ. A hybrid's is for the r²SCAN+rVV10 structure, as PBEsol's gap there plus the hybrid's change from it on a coarse mesh. The dielectric-dependent hybrid is PBE0 with its share of exact exchange set to 1 over PBEsol's mean optical permittivity there.", "definitions": "Permittivities are relative and at fixed strain, for one domain with classical ions at 0 K, and have no part from moving walls, hopping defects or carriers. a, b and c are the conventional axes of the ideal Ruddlesden–Popper structure, as this cell deforms them. Where it shears them, values along a, b and c are along the three perpendicular directions that lie nearest to them. A mean is a third of the trace. A numerical range is for every force constant being 0.1 eV/Å² stiffer or softer, and a permittivity is given as over a value where a direction that carries a dipole is too flat to resolve. The permittivity between two fields is the change in electric displacement over the change in field, each applied to the relaxed cell. An axis's soft mode is the lowest transverse vibration that gives at least a tenth of the ions' permittivity along it, or else the one that gives most. Where several give about a tenth, a slight change in the forces can change which that is. Even with no strain, a film's plane can split equal vibrations, and so their share. A negative frequency is an imaginary one. A polar distortion is one that allows a polarisation which the ions on their ideal sites wouldn't, and may be only a dopant's off-centring. Shifts are from the nearest ideal sites, less the anions' mean shift. Their polarisation has no part from the electrons, and includes that of the atoms that move around a dopant or vacancy, which isn't ferroelectricity. Space groups hold within 0.012 Å, and coordinations are Hoppe's effective ones. A cell's framework is the bonds of the cations on Ti's sites, up to 1.3 times each one's mean length. The cell counts as its phase while it keeps most of the ideal framework's bonds, gains few others, and keeps roughly its shape, so it may be tilted, distorted, or rebuilt around a dopant.", "known_errors": ["Against measurements, where the first method is judged by marks that were set beforehand. In these checks alone, a cell with any polar distortion counts as having a 1/ε of 0, since none of the measured crystals is ferroelectric.", "1/ε of titanates and KTaO₃ at room temperature, in r²SCAN+rVV10, PBEsol and the LDA: 5 values are off by a mean 46%, 61% and 32%, or with signs −43%, −61% and −12% (mark 20%). That misses. Scored again afterwards, with each polar cell's own permittivity: 5 values are off by a mean 36%, 42% and 32%, or with signs −33%, −41% and −12%.", "1/ε of rutile, titanates and BaZrO₃ under 50 K, in r²SCAN+rVV10, PBEsol and the LDA: 6 values are off by a mean 32%, 49% and 31%, or with signs −27%, −49% and −2.7% (mark 20%). That misses.", "1/ε between undoped oxides or their axes, in r²SCAN+rVV10, PBEsol and the LDA: 20 changes are off by 23%, 24% and 26% of their mean size (mark 50%); the sign is right in 20, 20 and 20 of 20 (mark 80%). That passes. Scored again afterwards, with each polar cell's own permittivity: 20 changes are off by 24%, 26% and 26% of their mean size; the sign is right in 20, 19 and 20 of 20.", "Whether a crystal, alloy or strained film is ferroelectric when cold, in r²SCAN+rVV10, PBEsol and the LDA: it's right in 17, 15 and 17 of 19 (mark 80%). That passes.", "Anatase's soft mode under strain, with no measurement on strained rutile, in r²SCAN+rVV10, PBEsol and the LDA: 3 changes are off by 113%, 121% and 62% of their mean size (mark 50%); the sign is right in 3, 3 and 3 of 3 (mark 100%). That misses.", "SrTiO₃'s permittivity between ±1 MV/cm at room temperature, from a fit that is probably extrapolated, and which of two directions in rutile a field lowers more, in r²SCAN+rVV10, PBEsol and the LDA: 1 value is off by 39%, 54% and 17%, or with signs 39%, 54% and 17% (mark 30%); the sign is right in 1, 1 and 1 of 1 (mark 100%). That misses.", "Undoped oxides' soft modes at room temperature, in r²SCAN+rVV10, PBEsol and the LDA: 11 values are off by a mean 17%, 27% and 15%, or with signs −14%, −27% and −9% (mark 15%). That misses.", "Lattice constants from rutile to RuO₂, IrO₂ and SnO₂, in r²SCAN+rVV10, PBEsol and the LDA: 6 changes are off by 10%, 17% and 16% of their mean size (mark 20%); the sign is right in 6, 6 and 6 of 6 (mark 100%). That passes.", "Undoped oxides' lattice constants at room temperature, in r²SCAN+rVV10, PBEsol and the LDA: 12 values are off by a mean 0.2%, 0.3% and 1.2%, or with signs −0.2%, −0.3% and −1.2% (mark 0.5%). That passes.", "Undoped oxides' optical permittivity, which for the first method is PBEsol's on its structure, in r²SCAN+rVV10, PBEsol and the LDA: 7 values are off by a mean 15%, 16% and 15%, or with signs 15%, 16% and 15% (mark 10%). That misses.", "Undoped oxides' gaps, mostly optical ones, in HSE06, the dielectric-dependent hybrid, r²SCAN+rVV10, PBEsol and the LDA: 18 values are off by a mean 8%, 6%, 29%, 42% and 40%, or with signs −2.6%, 3.0%, −29%, −42% and −40% (mark 10%); 11 changes are off by 38%, 20%, 38%, 48% and 43% of their mean size (mark 50%); the sign is right in 10, 11, 10, 9 and 10 of 11 (mark 80%). That passes.", "A ferroelectric cell's permittivity is that of one frozen domain. So a dopant or strain that makes it more polar can lower it here, and yet raise it at room temperature, by bringing the Curie point nearer. No such permittivity has a check against measurements.", "A finer k-mesh moved a soft mode's force constant by up to 0.1 eV/Å² in rutile, anatase and SrTiO₃, which is about 3% of a permittivity of 100, and 30% of one of 1,000. Equivalent axes can differ by as much. Four cases were repeated whole on finer meshes, which moved their gaps by under 1%.", "In the first 63 repeats in Quantum ESPRESSO, with other potentials, PBEsol's 1/ε differed by a median 3%. Soft crystals differed more: KTaO₃'s permittivity was about 330 here and 2,500 there, and BaO's 109 and 75.", "The learned potential slightly favours polar forms. Of the first 135 cells that were searched again from another seed, two ended lower, by 1 and 4 meV per formula unit. "], "static_permittivity_normal_to_the_film": {"r²SCAN+rVV10": 42.8, "PBEsol": 45.8, "LDA": 40.0}, "static_permittivity_along_a_b_c": {"r²SCAN+rVV10": [118, 118, 42.8], "PBEsol": [159, 159, 45.8], "LDA": [105, 105, 40.0]}, "mean_static_permittivity": {"r²SCAN+rVV10": 92.6, "PBEsol": 121, "LDA": 83.1}, "principal_static_permittivities": {"r²SCAN+rVV10": [42.8, 117, 118], "PBEsol": [45.8, 155, 163], "LDA": [40.0, 103, 106]}, "optical_permittivity_along_a_b_c": {"PBEsol on the r²SCAN+rVV10 structure": [5.78, 5.78, 5.48], "PBEsol": [5.77, 5.77, 5.48], "LDA": [5.79, 5.79, 5.5]}, "normal to the film": {"static_permittivity's_numerical_range": {"r²SCAN+rVV10": [42.1, 43.6], "PBEsol": [44.9, 46.7], "LDA": [39.3, 40.8]}, "permittivity_between_fields_of_±1_MV_per_cm": {"r²SCAN+rVV10": 42.7, "PBEsol": 45.6, "LDA": 39.9}, "polarisation_gained_in_each_field_uC_per_cm2": {"r²SCAN+rVV10": [3.69, 3.69], "PBEsol": [3.95, 3.95], "LDA": [3.45, 3.45]}, "energy_stored_in_each_field_J_per_cm3": {"r²SCAN+rVV10": [1.84, 1.84], "PBEsol": [1.97, 1.97], "LDA": [1.72, 1.72]}}, "soft_mode_along_a_b_c_per_cm": {"r²SCAN+rVV10": [116, 116, 188], "PBEsol": [78, 78, 181], "LDA": [135, 135, 194]}, "its_share_of_the_ions'_permittivity": {"r²SCAN+rVV10": [0.12, 0.12, 0.31], "PBEsol": [0.13, 0.13, 0.33], "LDA": [0.13, 0.13, 0.3]}, "the_cell's_lowest_and_highest_optical_vibration_per_cm": {"PBEsol": [63, 837]}, "gap_eV": {"r²SCAN+rVV10": 2.37, "PBEsol": 1.95, "LDA": 1.96, "HSE06": 3.49, "dielectric-dependent hybrid": 3.55}, "dielectric-dependent_hybrid's_share_of_exact_exchange": 0.176, "space_group": {"r²SCAN+rVV10": "Cmce", "PBEsol": "Cmce", "LDA": "Cmce"}, "a_b_c_A": {"r²SCAN+rVV10": [3.854, 3.854, 28.283], "PBEsol": [3.848, 3.848, 28.226], "LDA": [3.811, 3.811, 27.979]}, "angles_deg": {"r²SCAN+rVV10": [90.0, 90.0, 90.0], "PBEsol": [90.0, 90.0, 90.0], "LDA": [90.0, 90.0, 90.0]}, "volume_per_formula_unit_A3": {"r²SCAN+rVV10": 210.09, "PBEsol": 208.94, "LDA": 203.13}, "mean_polar_shift_of_Ti_along_a_b_c_A": {"r²SCAN+rVV10": [0.0, 0.0, 0.0], "PBEsol": [0.0, 0.0, 0.0], "LDA": [0.0, 0.0, 0.0]}, "mean_angle_at_the_anions_that_join_octahedra_deg": {"r²SCAN+rVV10": 175.9, "PBEsol": 174.5, "LDA": 173.7}, "as_a_film": {"normal_along_a_b_c": [0.0, 0.0, 1.0], "mean_stress_in_the_plane_GPa": {"r²SCAN+rVV10": -3.3, "PBEsol": -3.1, "LDA": -3.4}, "energy_over_the_stress-free_cell_meV_per_formula_unit": {"r²SCAN+rVV10": 42.5, "PBEsol": 40.8, "LDA": 42.3}}, "what_explains_them_in_r²SCAN+rVV10": {"by_element": {"Sr": {"mean_bond_A": 2.691, "shortest_bond_A": 2.482, "coordination": 10.2, "largest_shift_A": 0.03, "mean_PBEsol_born_charge_along_a_b_c_e": [2.47, 2.47, 2.67]}, "Ti": {"mean_bond_A": 1.943, "shortest_bond_A": 1.928, "coordination": 6.0, "largest_shift_A": 0.05, "mean_PBEsol_born_charge_along_a_b_c_e": [7.23, 7.23, 6.06]}, "O": {"largest_shift_A": 0.18, "mean_PBEsol_born_charge_along_a_b_c_e": [-3.16, -3.16, -2.88]}}, "framework's_bonds": {"ideal": 36, "lost": 0, "new": 0}, "valence_edge": {"over_the_mean_potential_at_the_oxygen_cores_eV": 122.07, "elements'_shares": {"O": 0.97}}, "conduction_edge": {"over_the_mean_potential_at_the_oxygen_cores_eV": 124.44, "elements'_shares": {"Ti": 0.95}}}, "changes": {"from": "Ruddlesden–Popper Sr₄Ti₃O₁₀, as a (001) film at 0% biaxial strain", "1000 over the static permittivity normal to the film": {"r²SCAN+rVV10": -3.1, "PBEsol": -3.2, "LDA": -3.2, "methods_agree_on_the_sign": "yes"}, "1000 over the mean static permittivity": {"r²SCAN+rVV10": 5.4, "PBEsol": 6.2, "LDA": 5.2, "methods_agree_on_the_sign": "yes"}, "the permittivity between fields of ±1 MV/cm normal to the film": {"r²SCAN+rVV10": 4.9, "PBEsol": 5.8, "LDA": 4.4, "methods_agree_on_the_sign": "yes"}, "the gap, in eV": {"r²SCAN+rVV10": 0.1, "PBEsol": 0.07, "LDA": 0.08, "HSE06": 0.09, "dielectric-dependent hybrid": 0.1, "methods_agree_on_the_sign": "yes"}}, "r²SCAN+rVV10_structure": {"cell_A": [[3.854, 3.854, 0.0], [3.854, -3.854, 0.0], [-1.927, -1.927, -14.141]], "fractional_positions": {"Sr": "0.2029 0.5000 0.4059; 0.0690 0.5000 0.1379; 0.7029 0.0000 0.4059; 0.2971 0.0000 0.5941; 0.5690 0.0000 0.1379; 0.4310 0.0000 0.8621; 0.7971 0.5000 0.5941; 0.9310 0.5000 0.8621", "Ti": "0.3600 0.5000 0.7200; 0.1400 0.0000 0.2800; 0.8600 0.0000 0.7200; 0.0000 0.0000 0.0000; 0.6400 0.5000 0.2800; 0.5000 0.5000 0.0000", "O": "0.1158 0.2453 0.7222; 0.1064 0.7453 0.7222; 0.2907 0.5000 0.5814; 0.4306 0.5000 0.8611; 0.3936 0.2453 0.2778; 0.6158 0.2547 0.7222; 0.2093 0.0000 0.4186; 0.7907 0.0000 0.5814; 0.0694 0.0000 0.1389; 0.9306 0.0000 0.8611; 0.2269 0.2731 0.0000; 0.3842 0.7453 0.2778; 0.6064 0.7547 0.7222; 0.2731 0.7731 0.0000; 0.8842 0.7547 0.2778; 0.8936 0.2547 0.2778; 0.7093 0.5000 0.4186; 0.5694 0.5000 0.1389; 0.7731 0.7269 0.0000; 0.7269 0.2269 0.0000"}}, "run_times": ["a search with the learned potential PET-MAD, 2 runs (34 atoms): 123 to 131 s each on 16 vCPUs (AMD EPYC, Intel Xeon).", "PBEsol relaxation in VASP, 6 runs (34 atoms): 304 to 883 s each on 32 vCPUs (AMD EPYC, Intel Xeon).", "PBEsol forces on displaced atoms in VASP, 6 runs (34 atoms): 913 to 2,276 s each on 32 vCPUs (AMD EPYC, Intel Xeon).", "r²SCAN+rVV10 relaxation in VASP, 3 runs (34 atoms): 1,426 to 2,195 s each on 32 vCPUs (AMD EPYC, Intel Xeon).", "PBEsol permittivity and Born charges by perturbation theory in VASP, 3 runs (34 atoms): 1,436 to 3,519 s each on 32 vCPUs (AMD EPYC, Intel Xeon).", "r²SCAN+rVV10 forces on displaced atoms in VASP, 12 runs (34 atoms): 529 to 1,206 s each on 32 vCPUs (AMD EPYC, Intel Xeon).", "r²SCAN+rVV10 relaxation under constant forces in VASP (34 atoms): 1,543 s on 32 vCPUs (AMD EPYC).", "r²SCAN+rVV10 levels on a fine mesh in VASP (34 atoms): 368 s on 32 vCPUs (AMD EPYC).", "PBEsol relaxation under constant forces in VASP (34 atoms): 508 s on 32 vCPUs (Intel Xeon).", "PBEsol levels on a fine mesh in VASP, 3 runs (34 atoms): 165 to 301 s each on 32 vCPUs (AMD EPYC, Intel Xeon).", "LDA relaxation in VASP, 2 runs (34 atoms): 528 to 623 s each on 32 vCPUs (AMD EPYC).", "LDA forces on displaced atoms in VASP, 6 runs (34 atoms): 325 to 1,421 s each on 32 vCPUs (AMD EPYC, Intel Xeon).", "LDA permittivity and Born charges by perturbation theory in VASP (34 atoms): 1,794 s on 32 vCPUs (AMD EPYC).", "LDA relaxation under constant forces in VASP (34 atoms): 235 s on 32 vCPUs (Intel Xeon).", "LDA levels on a fine mesh in VASP (34 atoms): 283 s on 32 vCPUs (AMD EPYC).", "HSE06 single point in VASP, 2 runs (34 atoms): 1,611 to 1,640 s each on 32 vCPUs (AMD EPYC).", "dielectric-dependent hybrid single point in VASP (34 atoms): 1,262 s on 32 vCPUs (AMD EPYC)."]}